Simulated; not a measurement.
{"formula": "Ba5P4", "space_group": "Cmce", "property": "spin–orbit splittings at the band edges", "method": {"name": "r²SCAN with spin–orbit coupling", "program": "dft", "known_error": "In our tests on 11 semiconductors with no atom heavier than tellurium, r²SCAN's split-off energies were typically 5% under the measured ones (in Carrier and Wei, arXiv:cond-mat/0403409), while its gaps are usually too narrow, and its spin splittings have had only one test against measurement (Sakano et al., arXiv:1205.3005)."}, "notes": ["The bands, and so the gap, were made self-consistent with spin–orbit coupling, with no atom moved.", "The crystal has an inversion, which with time reversal keeps every level twofold, so no band's spins are split.", "Coordinates of k are in the reciprocal axes of the conventional cell.", "The remaining notes are on the crystal's structure and ground state.", "The gap in r²SCAN+rVV10 is typically 20 to 30% too narrow, by our tests."], "structure": {"cell": {"a": 16.523, "b": 8.345, "c": 8.428}, "sites": [["Ba", "4a", 0, 0, 0], ["Ba", "16g", 0.1472, 0.1687, 0.3358], ["P", "8d", 0.1976, 0, 0], ["P", "8f", 0, 0.0976, 0.5962]], "relaxed_in": "r²SCAN+rVV10", "starting_structure": "a calculated one from the Materials Project"}, "values": {"r²SCAN_gap_without_the_coupling_eV": 1.15, "r²SCAN_gap_with_the_coupling_eV": 1.14, "valence_top_at": "Γ", "conduction_bottom_at": "near k = (0, 0.46, 0.12)", "valence_spin_splitting_meV": 0, "valence_spin_splitting_coefficient_α_eV_Å": 0, "conduction_spin_splitting_meV": 0, "conduction_spin_splitting_coefficient_α_eV_Å": 0}, "ground_state": {"method": "r²SCAN+rVV10", "program": "dft", "energy_above_hull_meV_per_atom": 0, "magnetic_order": "none"}, "notes_on_the_results": {"notes": ["Without the coupling, neither edge is a threefold level that lies clear of the other bands, so no split-off energy is given."]}, "run_times": {"this_property": ["r²SCAN single point (18 atoms, 3×3×3 k-mesh): 6 s on 4 vCPUs (AMD EPYC).", "r²SCAN single point (18 atoms, 90 k-points): 11 s on 16 vCPUs (Intel Xeon).", "r²SCAN single point with band energies, 2 runs (18 atoms, 3×3×3 k-mesh): 9 s (bands at 37 k-points) and 15 s (bands at 47 k-points) on 16 vCPUs (AMD EPYC).", "r²SCAN single point with band energies (18 atoms, 3×3×3 k-mesh, bands at 15 k-points): 13 s on 4 vCPUs (AMD EPYC).", "r²SCAN+SOC single point with band energies (18 atoms, 3×3×3 k-mesh, with a search for the band edges): 10 min on 16 vCPUs (AMD EPYC).", "Together these used 3.0 vCPU-hours."]}}